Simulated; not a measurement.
{"material": "amorphous Si₇₃Al₂₇ oxynitride with 62% N", "nominal_atomic_percent": {"Al": 11.14, "N": 36.42, "O": 22.32, "Si": 30.12}, "how_its_cells_were_made": "The learned potential PET-MAD-S 1.6 cooled 6 melts of about 103 atoms (starting temperature 3800 to 4200 K) at 84 to 93 K/ps, with its pressure corrected to DFT's, to 45% of their starting temperature, and then to 300 K in a few ps. VASP, in r²SCAN+rVV10 without spin, then relaxed each glass's atoms and volume at 0 K. Springs kept the hot anions from pairing. So fast a quench leaves more disorder than a real glass has, and the composition may really crystallise or unmix.", "cell": "Number 6 of 6. One cell's values scatter about the glass's.", "atoms_in_the_cell": {"Al": 12, "N": 38, "O": 23, "Si": 31}, "structure": {"method": "A learned potential's quench, last relaxed in r²SCAN+rVV10 by our DFT code.", "cubic_cell_side_angstrom": 10.584, "positions_angstrom": {"Al": [[6.62, 3.3, 1.85], [8.32, 4.85, 0.26], [2.87, 0.7, 6.61], [1.03, 8.36, 2.16], [0.25, 1.12, 4.81], [8.84, 6.08, 2.59], [9.59, 5.83, 7.37], [5.54, 3.61, 9.79], [3.46, 5.14, 0.76], [10.09, 4.34, 5.02], [2.05, 3.97, 6.37], [6.42, 4.29, 6.92]], "N": [[6.54, 2.56, 6.41], [9.75, 9.09, 5.62], [3.81, 6.91, 1.19], [3.61, 2.42, 3.11], [6.6, 2.31, 3.54], [9.42, 2.49, 8.35], [2.64, 0.59, 8.39], [7.45, 6.66, 3.66], [7.41, 6.32, 10.15], [4.83, 3.86, 0.95], [1.81, 4.21, 1.33], [8.94, 1.23, 5.39], [2.8, 1.81, 0.42], [9.93, 5.67, 1.06], [9.3, 10.26, 7.93], [1.29, 8.8, 7.7], [7.05, 0.99, 8.64], [7.35, 3.28, 10.36], [10.26, 5.27, 9.11], [3.75, 7.0, 7.04], [3.16, 9.51, 5.77], [8.75, 0.66, 10.44], [6.81, 10.37, 6.04], [0.29, 4.2, 6.78], [1.41, 7.26, 5.33], [10.4, 9.89, 1.83], [6.14, 5.68, 5.79], [3.04, 5.92, 9.62], [2.27, 4.58, 4.65], [9.38, 6.19, 5.5], [7.97, 8.14, 1.62], [7.91, 9.54, 3.65], [5.49, 5.01, 8.5], [1.48, 3.03, 9.27], [8.25, 4.04, 4.97], [4.56, 0.1, 4.15], [2.71, 8.89, 2.78], [10.1, 7.73, 3.19]], "O": [[1.26, 7.38, 0.37], [7.76, 4.65, 1.94], [0.61, 1.07, 6.56], [4.74, 0.51, 6.84], [5.5, 8.33, 5.4], [5.29, 1.41, 1.64], [9.6, 7.88, 10.2], [9.5, 7.52, 7.76], [4.45, 2.49, 9.02], [0.12, 1.97, 0.93], [3.27, 4.33, 7.44], [3.01, 8.85, 9.78], [1.56, 6.36, 2.75], [0.75, 10.32, 10.02], [1.6, 0.3, 4.11], [7.89, 5.17, 7.75], [7.33, 8.97, 9.63], [0.69, 2.69, 4.15], [3.81, 6.73, 3.92], [2.72, 2.32, 5.73], [6.31, 7.42, 7.76], [10.18, 4.84, 3.3], [5.44, 8.44, 2.7]], "Si": [[3.98, 2.41, 1.43], [9.15, 9.04, 2.53], [8.0, 7.83, 10.56], [8.29, 10.09, 5.22], [10.5, 6.53, 10.27], [2.95, 1.96, 9.28], [9.7, 1.2, 7.21], [1.91, 9.81, 9.0], [0.13, 3.72, 8.45], [8.08, 10.3, 9.15], [2.9, 7.38, 10.44], [10.31, 0.4, 0.53], [10.26, 7.57, 4.9], [10.15, 8.9, 7.32], [0.64, 5.14, 2.09], [5.13, 1.46, 3.33], [3.81, 5.63, 8.17], [5.4, 7.08, 6.4], [5.13, 9.92, 5.61], [7.67, 5.7, 5.0], [1.41, 2.81, 0.41], [2.41, 8.09, 6.52], [2.92, 9.98, 4.06], [2.38, 2.95, 4.17], [6.81, 6.14, 8.61], [6.96, 8.14, 3.05], [2.31, 6.2, 4.25], [8.16, 2.04, 9.53], [3.98, 7.74, 2.62], [6.31, 1.05, 7.11], [7.53, 2.53, 4.98]]}}, "density": {"method": "The volume that VASP's r²SCAN+rVV10 gave after the learned potential's quench.", "known_error": "It was 4% from the measured density (root mean square) in 45 oxide glasses and dense films.", "g_per_cm3": 2.93}, "thermal_conductivity": {"method": "Calculated by the harmonic theory of Allen and Feldman, in r²SCAN+rVV10 without spin, by our plane-wave PAW DFT code. That relaxed the cell's atoms again at its volume, to 0.003 eV/Å, and found its force constants by perturbation theory, at 500 eV and Γ. They were interpolated to 4×4×4 wavevectors, with the long-ranged forces of the Born charges. A mode's diffusivity sums its couplings to the others by the heat flux, and we gave that sum's delta function a Gaussian's standard deviation of 1.7 meV, which is four spacings of the lower half of the modes. The modes have Bose–Einstein statistics, and the structure is frozen at every temperature. Anharmonicity, the long free paths of sound waves, any electrons' heat and a film's interfaces are left out.", "known_error": "It usually reads low, and it failed its check on films. For about 55 bulk oxide glasses at room temperature, it gave a median 0.8 of the measured value, and 0.65 to 1.1 for eight in ten. About a quarter of those were measured as diffusivities, which we multiplied by our own heat capacities. For 19 oxide and nitride films the median was 0.8 too, but that range was 0.5 to 1.6, and it predicted the changes between one laboratory's films no better than assuming none. In–Zn and In–Ga–Zn oxides read 0.45 to 0.75, and no oxide of Hf or Zr could be checked. Other temperatures are nearly unchecked, and the cold values can be much lower still, as Si₃N₄'s was at 100 K.", "cautions": ["Some of these results are doubtful; see the notes after them."], "at_300_k_w_per_m_k": 1.29, "along_x_y_and_z_at_300_k_w_per_m_k": [1.22, 1.29, 1.35], "by_temperature_w_per_m_k": {"100 K": 0.484, "150 K": 0.772, "200 K": 0.994, "250 K": 1.16, "300 K": 1.29, "400 K": 1.46, "500 K": 1.56, "600 K": 1.63}, "notes_on_the_results": {"cautions": ["In this cell, halving or doubling the Gaussian changes the value at 100 K by 10%."]}}, "dielectric_response": {"method": "Perturbation theory in r²SCAN+rVV10 by our DFT code, on a shifted 2×2×2 mesh, with the ions' part from the harmonic modes at Γ. One soft mode can dominate that part in a cell.", "known_error": "These weren't themselves checked against measurements. In 356 oxide cells both constants were a median 2% above those of a method in VASP, whose static constant erred by about 25% against measured oxides. That one was 1.6 to 1.8 times too high for five of nine films with much La or Zr, and only 0.4 to 0.6 of the four highest measured constants, those of Nb₂O₅, SrTa₂O₆, LaLuO₃ and a bismuth borate.", "electronic_dielectric_constant": 3.45, "static_dielectric_constant": 8.69, "mean_born_charges_e": {"Al": 2.81, "N": -2.32, "O": -1.94, "Si": 3.2}}, "run_times": ["r²SCAN+rVV10 relaxation, perturbation theory with a field and Allen–Feldman sums in our DFT code (104 atoms): 446 s on 16 vCPUs (AMD EPYC)."]}